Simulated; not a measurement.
{"series": "Exchange of Cl in WCl6 with a co-reactant, in the gas", "what_changes": "the co-reactant", "about": "These values are gathered from the members' own records, and the series may have further members that aren't given here. A pair of members is compared in the methods that have both. The methods disagree on it if two put it in opposite orders, each by more than any stated margin, and it's otherwise too close to tell if one is within that margin. Signs are counted likewise. A percentage is null where the mean size is within the margin. Agreement between methods doesn't show that they're right.", "quantities": [{"quantity": "the reaction's enthalpy at 298 K, in kJ/mol", "methods_and_checks": ["Single points, in Gaussian bases, on PBE0-D3(BJ) structures, with shared vibrational and spin–orbit terms. CCSD(T) is in a triple-zeta basis, with MP2's correction to quadruple zeta. A member may never have been made. The check that follows covers only the members that are marked as within it. On 30 measured exchange enthalpies (nearly all the mean, per ligand, of replacing all of a centre's halides, methyls or hydrides with HF or water), ωB97M-V is off by a mean of 5 kJ/mol (11%), and passes the marks that were set beforehand."], "members": [{"member": "H2, which leaves H on the centre and gives H–Cl", "ωB97M-V": 54.2, "PBE0-D3(BJ)": 70.2, "r²SCAN-D4": 93.6, "ωB97M(2)": 68.2, "CCSD(T)": 64.6}, {"member": "SiH4, which leaves H on the centre and gives SiH3–Cl", "ωB97M-V": -19.6, "PBE0-D3(BJ)": -1.6, "r²SCAN-D4": 16.1, "ωB97M(2)": -3.8, "CCSD(T)": -8.1}, {"member": "HF, which leaves F on the centre and gives H–Cl", "note": "It's within the check.", "ωB97M-V": -32.0, "PBE0-D3(BJ)": -18.0, "r²SCAN-D4": -31.4, "ωB97M(2)": -25.3, "CCSD(T)": -23.1}, {"member": "NH3, which leaves NH2 on the centre and gives H–Cl", "ωB97M-V": -5.6, "PBE0-D3(BJ)": 5.6, "r²SCAN-D4": 10.4, "ωB97M(2)": -5.3, "CCSD(T)": -11.1}, {"member": "H2O, which leaves OH on the centre and gives H–Cl", "ωB97M-V": -17.4, "PBE0-D3(BJ)": -4.0, "r²SCAN-D4": -9.1, "ωB97M(2)": -12.9, "CCSD(T)": -13.5}], "agreement": {"margin": 4.0, "all methods": {"on_each_member's_sign": {"agree": 2, "disagree": 2, "too_close_to_tell": 1}, "on_each_pair's_order": {"agree": 7, "disagree": 1, "too_close_to_tell": 2}}, "PBE0-D3(BJ) against ωB97M-V": {"on_each_member's_sign": {"agree": 2, "disagree": 1, "too_close_to_tell": 2}, "on_each_pair's_order": {"agree": 9, "disagree": 0, "too_close_to_tell": 1}, "mean_difference": 14.5, "mean_absolute_difference_as_percent_of_the_mean_size": 56.4, "mean_absolute_difference_in_changes_between_members_as_percent_of_their_mean_size": 8.7}, "r²SCAN-D4 against ωB97M-V": {"on_each_member's_sign": {"agree": 3, "disagree": 2}, "on_each_pair's_order": {"agree": 8, "disagree": 1, "too_close_to_tell": 1}, "mean_difference": 20.0, "mean_absolute_difference_as_percent_of_the_mean_size": 77.6, "mean_absolute_difference_in_changes_between_members_as_percent_of_their_mean_size": 56.3}, "ωB97M(2) against ωB97M-V": {"on_each_member's_sign": {"agree": 4, "disagree": 0, "too_close_to_tell": 1}, "on_each_pair's_order": {"agree": 8, "disagree": 0, "too_close_to_tell": 2}, "mean_difference": 8.26, "mean_absolute_difference_as_percent_of_the_mean_size": 32.1, "mean_absolute_difference_in_changes_between_members_as_percent_of_their_mean_size": 21.7}, "CCSD(T) against ωB97M-V": {"on_each_member's_sign": {"agree": 5, "disagree": 0}, "on_each_pair's_order": {"agree": 7, "disagree": 0, "too_close_to_tell": 3}, "mean_difference": 5.84, "mean_absolute_difference_as_percent_of_the_mean_size": 31.2, "mean_absolute_difference_in_changes_between_members_as_percent_of_their_mean_size": 21.7}}}, {"quantity": "the saddle point's enthalpy over the separate reactants at 298 K, in kJ/mol", "methods_and_checks": ["Single points, in Gaussian bases, on PBE0-D3(BJ) structures, with shared vibrational and spin–orbit terms. CCSD(T) is in a triple-zeta basis, with MP2's correction to quadruple zeta. A member may never have been made. The check that follows covers only the members that are marked as within it. A check on 9 measured activation energies (of β-hydride elimination from alkyls of B, Al and Ga, and of the decay of SiH4, Si2H6 and GeH4) missed its marks, as only 5 gave a saddle in PBE0. With ωB97M-V added for such saddles, 9 of the same cases give one, and ωB97M-V is off by a mean of 10 kJ/mol (6.3%), and most on Si2H6, whose saddle lies under its products. Its changes between like molecules are 83% off, and too few are clear for a verdict. Any complex of the two reactants isn't calculated here. Where a Lewis acid meets a base such as NH3 or H2O, the barrier from their complex can be higher by 100 kJ/mol or more."], "members": [{"member": "H2, which leaves H on the centre and gives H–Cl", "ωB97M-V": 122.7, "PBE0-D3(BJ)": 120.1, "r²SCAN-D4": 134.4, "ωB97M(2)": 123.7, "CCSD(T)": 124.2}, {"member": "SiH4, which leaves H on the centre and gives SiH3–Cl", "note": "PBE0-D3(BJ) gave no saddle here that could be followed down to both sides, so for this barrier the structures and vibrations of the saddle and the reactants are ωB97M-V's.", "ωB97M-V": 85.3, "PBE0-D3(BJ)": 91.4, "r²SCAN-D4": 107.4, "ωB97M(2)": 86.4, "CCSD(T)": 89.3}, {"member": "HF, which leaves F on the centre and gives H–Cl", "ωB97M-V": 77.7, "PBE0-D3(BJ)": 88.8, "r²SCAN-D4": 77.1, "ωB97M(2)": 83.8, "CCSD(T)": 90.6}, {"member": "NH3, which leaves NH2 on the centre and gives H–Cl", "ωB97M-V": 72.2, "PBE0-D3(BJ)": 68.2, "r²SCAN-D4": 68.8, "ωB97M(2)": 74.6, "CCSD(T)": 74.6}, {"member": "H2O, which leaves OH on the centre and gives H–Cl", "ωB97M-V": 82.0, "PBE0-D3(BJ)": 84.3, "r²SCAN-D4": 79.6, "ωB97M(2)": 86.7, "CCSD(T)": 89.5}], "agreement": {"margin": 4.0, "all methods": {"on_each_member's_sign": {"agree": 5, "disagree": 0}, "on_each_pair's_order": {"agree": 7, "disagree": 1, "too_close_to_tell": 2}}, "PBE0-D3(BJ) against ωB97M-V": {"on_each_member's_sign": {"agree": 5, "disagree": 0}, "on_each_pair's_order": {"agree": 7, "disagree": 1, "too_close_to_tell": 2}, "mean_difference": 2.58, "mean_absolute_difference_as_percent_of_the_mean_size": 5.9, "mean_absolute_difference_in_changes_between_members_as_percent_of_their_mean_size": 35.8}, "r²SCAN-D4 against ωB97M-V": {"on_each_member's_sign": {"agree": 5, "disagree": 0}, "on_each_pair's_order": {"agree": 8, "disagree": 0, "too_close_to_tell": 2}, "mean_difference": 5.48, "mean_absolute_difference_as_percent_of_the_mean_size": 9.1, "mean_absolute_difference_in_changes_between_members_as_percent_of_their_mean_size": 59.9}, "ωB97M(2) against ωB97M-V": {"on_each_member's_sign": {"agree": 5, "disagree": 0}, "on_each_pair's_order": {"agree": 7, "disagree": 0, "too_close_to_tell": 3}, "mean_difference": 3.06, "mean_absolute_difference_as_percent_of_the_mean_size": 3.5, "mean_absolute_difference_in_changes_between_members_as_percent_of_their_mean_size": 12.7}, "CCSD(T) against ωB97M-V": {"on_each_member's_sign": {"agree": 5, "disagree": 0}, "on_each_pair's_order": {"agree": 7, "disagree": 0, "too_close_to_tell": 3}, "mean_difference": 5.66, "mean_absolute_difference_as_percent_of_the_mean_size": 6.4, "mean_absolute_difference_in_changes_between_members_as_percent_of_their_mean_size": 25.7}}}]}